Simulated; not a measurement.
{"formula": "Pd2RhGe", "space_group": "Fmmm", "property": "electric field gradients and quadrupole couplings", "method": {"name": "r²SCAN", "program": "our DFT code", "known_error": "In our tests on 74 crystals, 83 quadrupole couplings of various elements lay typically 10% from the measured ones, and within 25% four times in five, though small ones can be far off."}, "notes": ["The gradients are for atoms at rest. Vzz is the tensor's principal value of largest size. A coupling is the size of eQVzz/h, for the isotope's tabulated quadrupole moment Q (Stone, IAEA, INDC(NDS)-0833, 2021). A site's number counts its element's sites in the structure's order."], "caution": "Some of these results are doubtful; see the notes after them.", "values": {"sites": {"Pd1": {"Vzz_1e21_V_per_m2": -7.44, "asymmetry": 0.08, "isotope": "105Pd", "quadrupole_coupling_size_MHz": 119, "highest_NQR_line_MHz": 35.6}, "Pd2": {"Vzz_1e21_V_per_m2": -5.6, "asymmetry": 0.63, "isotope": "105Pd", "quadrupole_coupling_size_MHz": 89.4, "highest_NQR_line_MHz": 25.1}, "Rh": {"Vzz_1e21_V_per_m2": 3.83, "asymmetry": 0.97}, "Ge": {"Vzz_1e21_V_per_m2": -7.86, "asymmetry": 0.54, "Vzz_axis": "along c", "isotope": "73Ge", "quadrupole_coupling_size_MHz": 37.2, "highest_NQR_line_MHz": 6.06}}}, "structure": {"cell": {"a": 7.479, "b": 7.762, "c": 8.039}, "sites": [["Pd", "8f", 0.25, 0.25, 0.25], ["Pd", "8h", 0, 0.1874, 0], ["Rh", "8g", 0.3145, 0, 0], ["Ge", "8i", 0, 0, 0.2519]], "relaxed_in": "r²SCAN", "starting_structure": "a calculated one from the Alexandria database"}, "ground_state": {"method": "r²SCAN", "program": "our DFT code", "energy_above_hull_meV_per_atom": 71, "magnetic_order": "none"}, "notes_on_the_results": {"notes": ["By Löwdin's projections, Ge's p orbital along the axis of Vzz holds 0.94 electrons, and the two across it 0.87 each on average. These counts move charge from anions to cations, so they compare only between sites with like neighbours, and to about 0.03 electron. In our tests an imbalance of under 0.2 electron followed the gradient poorly.", "The gradient at Pd1 and Pd2 is what is left of large parts that cancel. In our repeats of gradients over 0.3 × 10²¹ V/m² that passed our other checks, our DFT code's and VASP's sizes differed by over a quarter at 3 of 36 sites of Pd and 12 of 55 of Pt.", "At Pd1, Pd2 and Rh, a coarser mesh of k-points may change the gradient by up to a quarter, or by 0.04 × 10²¹ V/m² where it is small.", "Where the asymmetry is near 1, Vzz's sign and axis say little."]}, "run_times": {"this_property": ["Our DFT code, r²SCAN single point with electric field gradients, 2 runs (8 atoms): 12 s (12×12×12 k-mesh) and 24 s (15×15×15 k-mesh) on 16 vCPUs (AMD EPYC).", "Our DFT code, r²SCAN single point (8 atoms, 9×9×9 k-mesh): 30 s on 4 vCPUs (AMD EPYC).", "Together these used 12 vCPU-minutes."]}}